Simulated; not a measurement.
{"series": "A molecule breaks one of a surface atom's bonds (the etchant: HF; the surface: α-cristobalite SiO₂(101) with 4.9 single silanols per nm²; the site: 1; the bond: to *CH₂ (a back bond); the atom's end groups: F; the atom's bonds to the solid: 3; the atom's replaced neighbours: 1 CH₂)", "what_changes": "the proton's relay", "about": "These values are gathered from the members' own records, and the series may have further members that aren't given here. A pair of members is compared in the methods that have both. The methods disagree on it if two put it in opposite orders, each by more than any stated margin, and it's otherwise too close to tell if one is within that margin. Signs are counted likewise. A percentage is null where the mean size is within the margin. Agreement between methods doesn't show that they're right.", "quantities": [{"quantity": "the barrier from the lowest earlier minimum on the surface to the saddle, in eV", "methods_and_checks": ["Plane-wave PAW DFT on slabs in the DFT code, with no zero-point terms. A learned potential proposed the structures, r²SCAN+rVV10 converged them, and any other method is a single point on those. Where 17 saddles from the same search were set against experiments, mostly for small molecules on silicon and metals, r²SCAN+rVV10's energy from the gas was off by 0.38 eV on average (70% of their mean size), and too low in 16. Against seven measured activation energies of eliminations from silanes, halodisilanes and germanes in the gas, r²SCAN+rVV10 with zero-point terms was off by 0.18 eV on average (8%), and missed our mark on the changes between like reactions (0.28 eV off, or about 100% of their mean size). On those molecules ωB97M-V (7%) and CCSD(T) (5%) met our marks. The highest step of one atom's removal didn't predict the measured activation energies of eight whole etches of Si and SiO₂, and missed our mark. Three of those, all by halogens or their atoms, had a stage for which no path to a stable product was found, and the other five were off by 0.8 eV on average (about 80%). RPBE has no dispersion term, so can put a state that dispersion binds, as it does a large adsorbed molecule, far too high. The methods' agreement is therefore also counted without it. A value “on a cluster” is a hybrid's on the slab, corrected to the named method on a cluster that is cut from it, and so isn't independent of that hybrid's."]}, {"quantity": "the largest rise on the whole way from the reactants to the products, any desorption included, in eV", "methods_and_checks": ["Plane-wave PAW DFT on slabs in the DFT code, with no zero-point terms. A learned potential proposed the structures, r²SCAN+rVV10 converged them, and any other method is a single point on those. Where 17 saddles from the same search were set against experiments, mostly for small molecules on silicon and metals, r²SCAN+rVV10's energy from the gas was off by 0.38 eV on average (70% of their mean size), and too low in 16. Against seven measured activation energies of eliminations from silanes, halodisilanes and germanes in the gas, r²SCAN+rVV10 with zero-point terms was off by 0.18 eV on average (8%), and missed our mark on the changes between like reactions (0.28 eV off, or about 100% of their mean size). On those molecules ωB97M-V (7%) and CCSD(T) (5%) met our marks. The highest step of one atom's removal didn't predict the measured activation energies of eight whole etches of Si and SiO₂, and missed our mark. Three of those, all by halogens or their atoms, had a stage for which no path to a stable product was found, and the other five were off by 0.8 eV on average (about 80%). RPBE has no dispersion term, so can put a state that dispersion binds, as it does a large adsorbed molecule, far too high. The methods' agreement is therefore also counted without it. A value “on a cluster” is a hybrid's on the slab, corrected to the named method on a cluster that is cut from it, and so isn't independent of that hybrid's."]}, {"quantity": "the saddle's energy from the gas, in eV", "methods_and_checks": ["Plane-wave PAW DFT on slabs in the DFT code, with no zero-point terms. A learned potential proposed the structures, r²SCAN+rVV10 converged them, and any other method is a single point on those. Where 17 saddles from the same search were set against experiments, mostly for small molecules on silicon and metals, r²SCAN+rVV10's energy from the gas was off by 0.38 eV on average (70% of their mean size), and too low in 16. Against seven measured activation energies of eliminations from silanes, halodisilanes and germanes in the gas, r²SCAN+rVV10 with zero-point terms was off by 0.18 eV on average (8%), and missed our mark on the changes between like reactions (0.28 eV off, or about 100% of their mean size). On those molecules ωB97M-V (7%) and CCSD(T) (5%) met our marks. The highest step of one atom's removal didn't predict the measured activation energies of eight whole etches of Si and SiO₂, and missed our mark. Three of those, all by halogens or their atoms, had a stage for which no path to a stable product was found, and the other five were off by 0.8 eV on average (about 80%). RPBE has no dispersion term, so can put a state that dispersion binds, as it does a large adsorbed molecule, far too high. The methods' agreement is therefore also counted without it. A value “on a cluster” is a hybrid's on the slab, corrected to the named method on a cluster that is cut from it, and so isn't independent of that hybrid's."]}, {"quantity": "the adsorption energy, in eV", "methods_and_checks": ["Plane-wave PAW DFT on slabs in the DFT code, with no zero-point terms. A learned potential proposed the structures, r²SCAN+rVV10 converged them, and any other method is a single point on those. Where 17 saddles from the same search were set against experiments, mostly for small molecules on silicon and metals, r²SCAN+rVV10's energy from the gas was off by 0.38 eV on average (70% of their mean size), and too low in 16. Against seven measured activation energies of eliminations from silanes, halodisilanes and germanes in the gas, r²SCAN+rVV10 with zero-point terms was off by 0.18 eV on average (8%), and missed our mark on the changes between like reactions (0.28 eV off, or about 100% of their mean size). On those molecules ωB97M-V (7%) and CCSD(T) (5%) met our marks. The highest step of one atom's removal didn't predict the measured activation energies of eight whole etches of Si and SiO₂, and missed our mark. Three of those, all by halogens or their atoms, had a stage for which no path to a stable product was found, and the other five were off by 0.8 eV on average (about 80%). RPBE has no dispersion term, so can put a state that dispersion binds, as it does a large adsorbed molecule, far too high. The methods' agreement is therefore also counted without it. A value “on a cluster” is a hybrid's on the slab, corrected to the named method on a cluster that is cut from it, and so isn't independent of that hybrid's."], "members": [{"member": "HF", "note": "Its own record lists a doubt. On its path the second molecule reacts by itself, and relays no proton, and the first only takes its place afterwards.", "r²SCAN+rVV10": -1.38, "CCSD(T) on a cluster": -1.17, "HSE06-D3(BJ)": -1.26, "rev-vdW-DF2": -1.26, "RPBE": -0.7, "ωB97M-V": -1.2}, {"member": "H₂O", "r²SCAN+rVV10": -1.31, "CCSD(T) on a cluster": -1.15, "HSE06-D3(BJ)": -1.25, "rev-vdW-DF2": -1.24, "RPBE": -0.76, "ωB97M-V": -1.18}, {"member": "NH₃", "note": "Its own record lists a doubt. In its adsorbed complex a proton is shared or has passed to a base.", "r²SCAN+rVV10": -1.84, "CCSD(T) on a cluster": -1.43, "HSE06-D3(BJ)": -1.72, "rev-vdW-DF2": -1.75, "RPBE": -0.99, "ωB97M-V": -1.56}, {"member": "none", "r²SCAN+rVV10": -0.72, "CCSD(T) on a cluster": -0.62, "HSE06-D3(BJ)": -0.68, "rev-vdW-DF2": -0.66, "RPBE": -0.41, "ωB97M-V": -0.63}], "agreement": {"margin": 0.03, "all methods but CCSD(T) on a cluster and RPBE": {"on_each_member's_sign": {"agree": 4, "disagree": 0}, "on_each_pair's_order": {"agree": 5, "disagree": 0, "too_close_to_tell": 1}}, "all methods": {"on_each_member's_sign": {"agree": 4, "disagree": 0}, "on_each_pair's_order": {"agree": 5, "disagree": 1}}, "HSE06-D3(BJ) against r²SCAN+rVV10": {"on_each_member's_sign": {"agree": 4, "disagree": 0}, "on_each_pair's_order": {"agree": 5, "disagree": 0, "too_close_to_tell": 1}, "mean_difference": 0.085, "mean_absolute_difference_as_percent_of_the_mean_size": 6.5, "mean_absolute_difference_in_changes_between_members_as_percent_of_their_mean_size": 8.7}, "rev-vdW-DF2 against r²SCAN+rVV10": {"on_each_member's_sign": {"agree": 4, "disagree": 0}, "on_each_pair's_order": {"agree": 5, "disagree": 0, "too_close_to_tell": 1}, "mean_difference": 0.085, "mean_absolute_difference_as_percent_of_the_mean_size": 6.5, "mean_absolute_difference_in_changes_between_members_as_percent_of_their_mean_size": 5.8}, "ωB97M-V against r²SCAN+rVV10": {"on_each_member's_sign": {"agree": 4, "disagree": 0}, "on_each_pair's_order": {"agree": 5, "disagree": 0, "too_close_to_tell": 1}, "mean_difference": 0.17, "mean_absolute_difference_as_percent_of_the_mean_size": 13.0, "mean_absolute_difference_in_changes_between_members_as_percent_of_their_mean_size": 18.1}, "CCSD(T) on a cluster against r²SCAN+rVV10": {"on_each_member's_sign": {"agree": 4, "disagree": 0}, "on_each_pair's_order": {"agree": 5, "disagree": 0, "too_close_to_tell": 1}, "mean_difference": 0.22, "mean_absolute_difference_as_percent_of_the_mean_size": 16.8, "mean_absolute_difference_in_changes_between_members_as_percent_of_their_mean_size": 28.6}, "RPBE against r²SCAN+rVV10": {"on_each_member's_sign": {"agree": 4, "disagree": 0}, "on_each_pair's_order": {"agree": 5, "disagree": 1}, "mean_difference": 0.598, "mean_absolute_difference_as_percent_of_the_mean_size": 45.5, "mean_absolute_difference_in_changes_between_members_as_percent_of_their_mean_size": 51.0}}}, {"quantity": "the reaction energy, in eV", "methods_and_checks": ["Plane-wave PAW DFT on slabs in the DFT code, with no zero-point terms. A learned potential proposed the structures, r²SCAN+rVV10 converged them, and any other method is a single point on those. Where 17 saddles from the same search were set against experiments, mostly for small molecules on silicon and metals, r²SCAN+rVV10's energy from the gas was off by 0.38 eV on average (70% of their mean size), and too low in 16. Against seven measured activation energies of eliminations from silanes, halodisilanes and germanes in the gas, r²SCAN+rVV10 with zero-point terms was off by 0.18 eV on average (8%), and missed our mark on the changes between like reactions (0.28 eV off, or about 100% of their mean size). On those molecules ωB97M-V (7%) and CCSD(T) (5%) met our marks. The highest step of one atom's removal didn't predict the measured activation energies of eight whole etches of Si and SiO₂, and missed our mark. Three of those, all by halogens or their atoms, had a stage for which no path to a stable product was found, and the other five were off by 0.8 eV on average (about 80%). RPBE has no dispersion term, so can put a state that dispersion binds, as it does a large adsorbed molecule, far too high. The methods' agreement is therefore also counted without it. A value “on a cluster” is a hybrid's on the slab, corrected to the named method on a cluster that is cut from it, and so isn't independent of that hybrid's. A relay comes back unchanged, so it can't change this energy. Any differences here only show which forms of the surface and the product each case's search found."], "members": [{"member": "HF", "note": "Its own record lists a doubt. On its path the second molecule reacts by itself, and relays no proton, and the first only takes its place afterwards.", "r²SCAN+rVV10": -0.65, "CCSD(T) on a cluster": -0.59, "HSE06-D3(BJ)": -0.44, "rev-vdW-DF2": -0.37, "RPBE": 0.18, "ωB97M-V": -0.56}, {"member": "H₂O", "note": "It's to the lowest product found. The path's own is -0.57 eV in r²SCAN+rVV10.", "r²SCAN+rVV10": -0.65, "CCSD(T) on a cluster": -0.59, "HSE06-D3(BJ)": -0.44, "rev-vdW-DF2": -0.37, "RPBE": 0.18, "ωB97M-V": -0.56}, {"member": "NH₃", "note": "Its own record lists a doubt. In its adsorbed complex a proton is shared or has passed to a base.", "r²SCAN+rVV10": -0.63, "CCSD(T) on a cluster": -0.58, "HSE06-D3(BJ)": -0.41, "rev-vdW-DF2": -0.36, "RPBE": 0.23, "ωB97M-V": -0.54}, {"member": "none", "r²SCAN+rVV10": -0.63, "CCSD(T) on a cluster": -0.58, "HSE06-D3(BJ)": -0.41, "rev-vdW-DF2": -0.35, "RPBE": 0.22, "ωB97M-V": -0.54}], "agreement": {"margin": 0.03, "all methods but CCSD(T) on a cluster and RPBE": {"on_each_member's_sign": {"agree": 4, "disagree": 0}, "on_each_pair's_order": {"agree": 0, "disagree": 0, "too_close_to_tell": 6}}, "all methods": {"on_each_member's_sign": {"agree": 0, "disagree": 4}, "on_each_pair's_order": {"agree": 0, "disagree": 0, "too_close_to_tell": 6}}, "HSE06-D3(BJ) against r²SCAN+rVV10": {"on_each_member's_sign": {"agree": 4, "disagree": 0}, "on_each_pair's_order": {"agree": 0, "disagree": 0, "too_close_to_tell": 6}, "mean_difference": 0.215, "mean_absolute_difference_as_percent_of_the_mean_size": 33.6, "mean_absolute_difference_in_changes_between_members_as_percent_of_their_mean_size": null}, "rev-vdW-DF2 against r²SCAN+rVV10": {"on_each_member's_sign": {"agree": 4, "disagree": 0}, "on_each_pair's_order": {"agree": 0, "disagree": 0, "too_close_to_tell": 6}, "mean_difference": 0.278, "mean_absolute_difference_as_percent_of_the_mean_size": 43.4, "mean_absolute_difference_in_changes_between_members_as_percent_of_their_mean_size": null}, "ωB97M-V against r²SCAN+rVV10": {"on_each_member's_sign": {"agree": 4, "disagree": 0}, "on_each_pair's_order": {"agree": 0, "disagree": 0, "too_close_to_tell": 6}, "mean_difference": 0.09, "mean_absolute_difference_as_percent_of_the_mean_size": 14.1, "mean_absolute_difference_in_changes_between_members_as_percent_of_their_mean_size": null}, "CCSD(T) on a cluster against r²SCAN+rVV10": {"on_each_member's_sign": {"agree": 4, "disagree": 0}, "on_each_pair's_order": {"agree": 0, "disagree": 0, "too_close_to_tell": 6}, "mean_difference": 0.055, "mean_absolute_difference_as_percent_of_the_mean_size": 8.6, "mean_absolute_difference_in_changes_between_members_as_percent_of_their_mean_size": null}, "RPBE against r²SCAN+rVV10": {"on_each_member's_sign": {"agree": 0, "disagree": 4}, "on_each_pair's_order": {"agree": 0, "disagree": 0, "too_close_to_tell": 6}, "mean_difference": 0.843, "mean_absolute_difference_as_percent_of_the_mean_size": 131.6, "mean_absolute_difference_in_changes_between_members_as_percent_of_their_mean_size": null}}}]}